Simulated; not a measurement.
{"formula": "Fe3Pd12Pt", "space_group": "P4/mmm", "property": "electric field gradients and quadrupole couplings", "method": {"name": "r²SCAN", "program": "our DFT code", "known_error": "These runs use our DFT code's usual PAW data, as the ground state did."}, "notes": ["The gradients are for atoms at rest. Vzz is the tensor's principal value of largest size. A coupling is the size of eQVzz/h, for the isotope's tabulated quadrupole moment Q (Stone, IAEA, INDC(NDS)-0833, 2021). A site's number counts its element's sites in the structure's order.", "Spin–orbit coupling is left out, which can move the gradients at and beside Pt. In our tests it moved some heavy elements' by next to nothing, and Bi's in Bi₂Se₃ by over half.", "We haven't compared a gradient at Pt with measurement, so the known error doesn't cover it.", "The gradients are those of the magnetic state, whose order, uneven filling of the orbitals or slight distortion can give a site a gradient or an asymmetry that the structure's symmetry forbids. Where it makes a site's atoms differ, the largest is given. An NQR line leaves out the hyperfine field of that order, which would split it.", "The remaining notes are on the crystal's structure and ground state.", "r²SCAN puts the magnetic metals Cr, Fe and Co too low in energy beside many of their compounds, so one that has been made can seem unstable, most of all where that element is among its competing phases.", "r²SCAN can give a metal moments that are too large, or that the real one lacks, and can choose the wrong order."], "structure": {"cell": {"a": 3.877, "c": 15.479}, "sites": [["Fe", "1a", 0, 0, 0], ["Fe", "2g", 0, 0, 0.2501], ["Pd", "1c", 0.5, 0.5, 0], ["Pd", "1d", 0.5, 0.5, 0.5], ["Pd", "2h", 0.5, 0.5, 0.2471], ["Pd", "4i", 0, 0.5, 0.1237], ["Pd", "4i", 0, 0.5, 0.3694], ["Pt", "1b", 0, 0, 0.5]], "relaxed_in": "r²SCAN", "starting_structure": "a calculated one from the Alexandria database"}, "values": {"sites": {"Fe1": {"Vzz_1e21_V_per_m2": 0.24, "asymmetry": 0.0}, "Fe2": {"Vzz_1e21_V_per_m2": -1.32, "asymmetry": 0.0}, "Pd1": {"Vzz_1e21_V_per_m2": -2.7, "asymmetry": 0.0, "isotope": "105Pd", "quadrupole_coupling_size_MHz": 43.1, "highest_NQR_line_MHz": 12.9}, "Pd2": {"Vzz_1e21_V_per_m2": -1.17, "asymmetry": 0.0, "isotope": "105Pd", "quadrupole_coupling_size_MHz": 18.6, "highest_NQR_line_MHz": 5.59}, "Pd3": {"Vzz_1e21_V_per_m2": -2.44, "asymmetry": 0.0, "isotope": "105Pd", "quadrupole_coupling_size_MHz": 38.9, "highest_NQR_line_MHz": 11.7}, "Pd4": {"Vzz_1e21_V_per_m2": -2.75, "asymmetry": 0.08, "isotope": "105Pd", "quadrupole_coupling_size_MHz": 43.9, "highest_NQR_line_MHz": 13.2}, "Pd5": {"Vzz_1e21_V_per_m2": -1.06, "asymmetry": 0.29, "isotope": "105Pd", "quadrupole_coupling_size_MHz": 16.8, "highest_NQR_line_MHz": 4.97}, "Pt": {"Vzz_1e21_V_per_m2": -4.08, "asymmetry": 0.0, "Vzz_axis": "along c"}}}, "ground_state": {"method": "r²SCAN", "program": "our DFT code", "energy_above_hull_meV_per_atom": 24, "magnetic_order": "ferromagnetic"}, "notes_on_the_results": {"notes": ["By Löwdin's projections in our DFT code, Pt's d orbitals hold 9.06 electrons, and dxy + dx²−y² − (dxz + dyz)/2 − dz² is −0.07, with z along the axis of Vzz. These counts move charge from anions to cations, so they compare only between sites with like neighbours, and to about 0.03 electron. A positive imbalance makes Vzz more positive, but uneven p orbitals, which aren't counted, often outweigh it.", "The gradient at Pd1, Pd2, Pd3, Pd4, Pd5 and Pt is what is left of large parts that cancel. In our repeats of gradients over 0.3 × 10²¹ V/m² that passed our other checks, our DFT code's and VASP's sizes differed by over a quarter at 3 of 36 sites of Pd.", "At Fe1, Fe2, Pd1, Pd2, Pd3, Pd4 and Pd5, a coarser mesh of k-points may change the gradient by up to a quarter, or by 0.04 × 10²¹ V/m² where it is small."]}, "run_times": {"this_property": ["Our DFT code, r²SCAN single point with electric field gradients (16 atoms, 768 k-points, spin-polarised): 2.4 min on 16 vCPUs (Intel Xeon).", "Our DFT code, r²SCAN single point with electric field gradients on a coarser k-mesh as a check (16 atoms, 392 k-points, spin-polarised): 3.2 min on 4 vCPUs (Intel Xeon).", "Our DFT code, r²SCAN single point (16 atoms, 1,152 k-points, spin-polarised): 3.9 min on 16 vCPUs (Intel Xeon).", "Together these used 1.9 vCPU-hours."]}}